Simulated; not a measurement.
{"formula": "CaAu2Al5", "space_group": "Immm", "property": "relaxed structure and formation energy", "method": {"name": "r²SCAN", "program": "our DFT code", "known_error": "On alloys and other crystals with few anions or none in our tests, it missed measured formation enthalpies by 0.05 eV per atom and volumes by 1.5% on average. Its competing phases and elements may have used one too. Put on one zero, their energies agreed within 0.13 meV per atom in nine of ten, but about one magnetic run in fifty ended in another state."}, "notes": ["A learned potential took the relaxation's first steps, and DFT finished it. No distortion of lower symmetry was looked for, except any that an order of spins or orbitals brings, so the crystal may be unstable against one.", "The values with spin–orbit coupling rest on a further run, with no atom moved. All the others leave it out. In our tests on six compounds, our DFT code and VASP differed by 0.01 eV per atom on average in the coupling's effect on the formation energy.", "The hull is built from a list of measured and predicted phases of these elements, in the same method. Most of those were relaxed by a learned potential and then loosely by DFT, which in a few left the potential's cell as it was.", "In our tests the cohesive energies of 22 transition metals missed by 0.4 eV per atom on average, and a compound carries its elements' errors in proportion.", "The states at the Fermi level are averaged over about 0.1 eV.", "A label such as Al1 counts that element's sites, in the structure's order.", "The formation energy is relative to fcc Ca, fcc Au and fcc Al.", "Our list of phases has no other structure of this formula, so none was compared."], "structure": {"cell": {"a": 4.064, "b": 7.524, "c": 9.856}, "sites": [["Ca", "2a", 0, 0, 0], ["Au", "4j", 0.5, 0, 0.2444], ["Al", "2d", 0.5, 0, 0.5], ["Al", "8l", 0, 0.1865, 0.3546]], "relaxed_in": "r²SCAN", "before_relaxation": {"source": "a calculated one from the Open Quantum Materials Database", "space_group": "Immm", "cell": {"a": 4.065, "b": 7.606, "c": 9.927}, "sites": [["Ca", "2a", 0, 0, 0], ["Au", "4j", 0.5, 0, 0.2412], ["Al", "2d", 0.5, 0, 0.5], ["Al", "8l", 0, 0.187, 0.3568]]}}, "values": {"formation_energy_eV_per_atom": -0.493, "energy_above_hull_meV_per_atom": 26, "cohesive_energy_eV_per_atom": 3.85, "band_gap_eV": 0.0, "states_at_fermi_level_per_eV_per_atom": 0.3, "unenhanced_sommerfeld_coefficient_mJ_per_K2_per_mol_of_atoms": 0.7, "density_g_per_cm3": 6.27, "volume_Å3_per_atom": 18.84, "magnetic_order": "none", "formation_energy_with_spin_orbit_eV_per_atom": -0.521, "band_gap_with_spin_orbit_eV": 0.0, "states_at_fermi_level_with_spin_orbit_per_eV_per_atom": 0.29, "dimensions_of_bonding": 3, "is_polar": false, "nearest_neighbours_Å": {"Au–Al": 2.52, "Ca–Au": 3.15}, "neighbours": {"Ca": "4 Au at 3.15 Å and 14 Al (8 at 3.43, 2 at 3.76 and 4 at 3.77 Å)", "Au": "7 Al (1 at 2.52, 2 at 2.55 and 4 at 2.70 Å) and 2 Ca at 3.15 Å", "Al1": "2 Au at 2.52 Å (180° apart), 8 Al at 2.85 Å and 2 Ca at 3.76 Å", "Al2": "3 Au (1 at 2.55 and 2 at 2.70 Å), 6 Al at 2.81 to 3.05 Å and 2 Ca at 3.43 Å"}, "lowest_mixture_of_other_formulas": [{"formula": "CaAuAl3", "space_group": "I4mm", "share_of_atoms": 0.625, "formation_energy_eV_per_atom": -0.54, "structure_is_from": "the Materials Project"}, {"formula": "AuAl2", "space_group": "Fm-3m", "share_of_atoms": 0.375, "formation_energy_eV_per_atom": -0.483, "structure_is_from": "the Materials Project"}], "energy_above_that_mixture_meV_per_atom": 26}, "notes_on_the_results": {"notes": ["The relaxed crystal is itself among the listed phases, one from OQMD.", "No moments survive from a start with parallel spins."]}, "run_times": {"relaxation_and_ground_state": ["The learned potential PET-MAD, first guess at the structure, which DFT may not use (8 atoms): 10 s on 4 vCPUs (AMD EPYC).", "Our DFT code, r²SCAN single point, 4 runs (8 atoms): from 10 s (72 k-points, spin-polarised) to 21 s (576 k-points) on 4 vCPUs (AMD EPYC), summing to 60 s.", "Our DFT code, r²SCAN relaxation, 2 runs (8 atoms): 8 s (288 k-points, 5 steps) and 10 s (576 k-points, 4 steps) on 16 vCPUs (AMD EPYC).", "Our DFT code, r²SCAN single point with band energies (8 atoms, 288 k-points, bands at 244 k-points): 12 s on 16 vCPUs (AMD EPYC).", "Our DFT code, r²SCAN single point with density of states (8 atoms, 135 k-points, 1,080-point k-mesh for the density of states): 18 s on 4 vCPUs (AMD EPYC).", "Our DFT code, r²SCAN+SOC single point with density of states (8 atoms, 135 k-points, 1,080-point k-mesh for the density of states): 23 s on 16 vCPUs (AMD EPYC).", "Together these used 20 vCPU-minutes."]}}